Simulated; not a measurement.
{"material": "amorphous SiO₂/largely crystalline HfO₂ with an oxide layer of 75% B and 25% La", "family": "dipole layers between amorphous silica and largely crystalline hafnia", "design": {"dopant": "B", "codopant": "La", "share": 25}, "added_cations_1e14_per_cm2": {"B": 5.44, "La": 1.81}, "method": "Learned potentials made this structure. NEP89 quenched the two films, and PET-MAD relaxed them, and then, with every mass set to 25 u, melted the middle of the stack at 5000 K, held it at 3200 K for 4.5 ps, cooled it to 1400 K in 9 ps and then to 100 K, and relaxed it. r²SCAN at 500 eV (PAW, Γ point, dipole correction) then relaxed it for up to 12 steps, towards 0.12 eV/Å. Atoms tagged 0 stayed where the potentials put them, and those tagged 2 moved as one body. The undoped stacks' and crystalline oxides' values were calculated beforehand in the DFT code, with the same PAW files. A threshold shift is the vacuum step of a blank, which is the same stack with a layer of HfO₂, less this stack's.", "check_against_measurements": "This method missed its check: for six elements, differences between mean shifts were 0.32 V off, where 0.25 was allowed and predicting no change gives 0.44. That supports a large change's direction, and not its size. The other quantities are unchecked.", "limits": "There is no silicon channel, gate metal or fixed charge, and the layer was put at the interface by hand. The potentials have no explicit long-range electrostatics. PET-MAD's energies favour large dipoles more than r²SCAN's do, so it probably exaggerates differences between layers. The slab's free faces can set its gap. The melt's height is fixed by an assumed volume for each oxide, which the added thickness mostly repeats.", "note": "This is one small glass. Its step scatters from glass to glass by 0.6 to 1.2 V, depending on the layer, so only the mean of many is a prediction. A state's shares are as the DFT code divides it among the atoms, and another division would give other shares.", "zero_of_the_shifts": "The blank only adds HfO₂ to HfO₂, which should shift nothing, yet its vacuum step lies 0.26 ± 0.05 V from that of the stack with no layer, for an unknown cause. So the zero of these shifts is unsure by about that much, and those from the blank were mostly more negative than the measured ones.", "threshold_shift_of_all_cells_V": {"mean": -0.348, "standard_error": 0.078, "cells": 126, "mean_from_the_stack_with_no_layer": -0.085}, "r2SCAN": {"vacuum_step_hafnia_less_silica_eV": -0.238, "slab_gap_eV": 3.975, "highest_filled_state_shares": {"O": 0.95, "Si": 0.0, "Hf": 0.05, "B": 0.0, "La": 0.0}, "lowest_empty_state_shares": {"O": 0.46, "Si": 0.2, "Hf": 0.03, "B": 0.0, "La": 0.3}, "threshold_shift_V": -1.406, "largest_force_left_eV_per_angstrom": 0.108, "dopants": {"B": {"effective_coordination_number": 2.95, "oxygen_bond_angstrom": 1.374, "share_of_its_oxygens_on_Si": 0.06, "share_of_its_oxygens_on_Hf": 0.82}, "La": {"effective_coordination_number": 5.09, "oxygen_bond_angstrom": 2.426, "share_of_its_oxygens_on_Si": 0.55, "share_of_its_oxygens_on_Hf": 0.55}}, "Si_O_Si_bridges": 43, "oxygens_on_one_Si": 10, "O_O_bonds": 0}, "structure_from_the_learned_potentials": {"cell_angstrom": [10.5, 10.5, 29.0], "elements": "O Si Si O O Si Si O O Si O O Si O O O O O Si O O O O O O O O O Si O O Si O O O Si Si O O O Si O O O Si O O Si O O Si Si Si O Si O O O O Si O O Si Si Si O Si Si O O O O O O Hf O Hf Hf O O O O Hf Hf O Hf O O O O O O Hf Hf O O Hf Hf O O Hf O O Hf Hf O O O O Hf Hf O O Hf O O Hf O O O O O Hf O O Hf O Hf O Hf O O O O Hf O O O Hf O O O O Hf B B O O B O O La O La O B O O B B O O O O", "tags": "01110100000101101000111101010101000000001111011110100011100101011101100111221122212122111222121122112212222111121121112212121211122222121122112111111111111111111111", "positions_angstrom": [[0.079, 10.281, 7.749], [8.268, 3.134, 12.278], [7.425, 5.794, 10.879], [0.992, 3.918, 9.93], [1.404, 2.57, 7.545], [5.967, 3.885, 8.861], [5.028, 10.358, 7.113], [2.867, 2.865, 5.435], [10.083, 4.404, 7.768], [9.795, 4.608, 6.157], [2.537, 8.238, 8.517], [7.138, 2.125, 11.677], [1.362, 2.436, 5.924], [9.361, 8.421, 12.275], [4.979, 0.634, 11.176], [9.0, 10.304, 5.59], [8.608, 6.807, 10.411], [5.268, 10.115, 8.692], [1.043, 3.939, 8.345], [8.203, 4.44, 5.806], [8.604, 9.378, 9.68], [6.206, 6.698, 11.477], [1.731, 1.992, 11.275], [0.374, 8.382, 10.235], [4.459, 1.349, 6.81], [1.168, 10.238, 12.168], [0.972, 0.906, 5.533], [4.594, 8.632, 10.785], [0.024, 10.211, 6.111], [1.197, 4.161, 12.577], [4.045, 9.175, 6.58], [5.608, 2.104, 11.197], [6.815, 3.069, 7.589], [0.403, 8.743, 5.59], [2.076, 5.134, 7.95], [9.358, 0.05, 8.801], [3.682, 5.298, 8.172], [0.218, 3.483, 5.396], [10.279, 6.094, 5.707], [7.656, 1.917, 5.47], [5.356, 7.982, 12.096], [9.451, 6.942, 14.457], [7.839, 4.702, 12.025], [4.744, 3.18, 12.084], [0.621, 7.326, 6.33], [4.557, 5.003, 9.515], [8.499, 2.681, 13.783], [4.345, 10.081, 10.102], [6.043, 9.036, 13.059], [2.228, 7.192, 6.12], [1.224, 10.446, 13.789], [4.264, 2.882, 6.281], [7.805, 0.562, 6.335], [8.265, 0.832, 7.88], [1.369, 0.492, 10.75], [5.511, 2.593, 9.669], [7.055, 4.883, 9.548], [6.435, 10.212, 6.331], [4.238, 3.925, 7.538], [10.269, 8.025, 13.591], [4.31, 6.599, 7.418], [1.956, 6.404, 10.144], [3.308, 7.849, 7.128], [0.685, 3.223, 11.368], [1.259, 7.515, 9.211], [10.436, 0.676, 9.944], [7.058, 3.302, 6.018], [9.317, 8.257, 10.673], [1.294, 7.443, 13.374], [5.545, 3.432, 5.401], [0.199, 7.421, 7.915], [9.628, 2.88, 11.44], [10.43, 4.132, 15.424], [4.787, 4.893, 17.686], [4.195, 3.817, 22.078], [0.313, 3.82, 23.552], [8.619, 0.381, 17.994], [5.559, 8.89, 19.314], [5.61, 5.572, 21.595], [3.081, 5.567, 21.79], [2.755, 0.316, 23.6], [7.726, 7.079, 16.738], [6.859, 2.066, 23.178], [3.131, 3.964, 18.046], [8.332, 5.567, 21.79], [6.86, 9.065, 23.178], [9.82, 7.17, 19.951], [9.582, 0.571, 19.853], [7.992, 0.822, 16.061], [8.004, 7.315, 23.602], [5.564, 3.82, 23.55], [5.608, 2.07, 21.592], [8.953, 2.627, 15.707], [1.61, 9.064, 23.18], [4.391, 3.98, 19.989], [1.47, 3.769, 19.336], [1.609, 5.566, 23.18], [4.196, 7.317, 22.079], [2.739, 10.464, 9.986], [0.019, 9.481, 14.358], [1.609, 2.066, 23.178], [0.314, 0.32, 23.551], [7.045, 4.126, 19.452], [9.447, 3.817, 22.078], [9.446, 7.318, 22.078], [0.313, 7.321, 23.554], [0.359, 2.071, 21.594], [2.638, 9.823, 14.315], [9.9, 9.133, 17.664], [9.004, 5.806, 16.008], [5.408, 5.783, 19.35], [3.082, 9.066, 21.79], [4.122, 7.182, 12.909], [5.775, 2.42, 19.55], [8.005, 0.316, 23.601], [4.092, 2.034, 18.357], [0.46, 1.946, 19.41], [8.925, 5.234, 18.368], [2.754, 7.314, 23.602], [3.081, 2.068, 21.789], [7.878, 4.139, 16.105], [8.331, 9.067, 21.79], [2.988, 7.865, 14.445], [2.755, 3.816, 23.604], [6.888, 7.109, 19.626], [9.445, 0.318, 22.077], [7.121, 1.507, 18.612], [0.319, 5.529, 19.361], [2.402, 3.27, 16.41], [4.195, 0.318, 22.077], [5.563, 0.321, 23.551], [0.36, 5.571, 21.596], [8.332, 2.068, 21.788], [5.563, 7.32, 23.553], [8.44, 7.613, 18.483], [0.36, 9.07, 21.594], [2.145, 0.892, 19.134], [2.566, 6.547, 15.929], [6.86, 5.566, 23.18], [5.61, 9.07, 21.595], [4.308, 7.343, 20.031], [7.479, 9.365, 18.791], [8.005, 3.816, 23.602], [1.618, 3.368, 14.642], [4.99, 8.536, 16.836], [3.476, 1.005, 19.059], [5.265, 9.801, 17.322], [4.687, 8.402, 15.512], [8.376, 4.308, 19.226], [10.312, 6.854, 17.372], [1.044, 1.502, 14.264], [3.151, 5.336, 11.674], [2.08, 5.945, 18.205], [5.902, 0.005, 14.868], [9.446, 3.734, 19.935], [4.397, 2.955, 13.463], [9.951, 1.975, 17.6], [1.69, 8.21, 17.37], [0.326, 8.175, 17.431], [2.157, 6.872, 17.163], [3.478, 3.892, 13.871], [4.431, 0.285, 19.832], [5.068, 7.565, 17.781], [4.898, 1.91, 14.122]]}, "structure_after_r2SCAN": {"cell_angstrom": [10.5, 10.5, 29.0], "elements": "O Si Si O O Si Si O O Si O O Si O O O O O Si O O O O O O O O O Si O O Si O O O Si Si O O O Si O O O Si O O Si O O Si Si Si O Si O O O O Si O O Si Si Si O Si Si O O O O O O Hf O Hf Hf O O O O Hf Hf O Hf O O O O O O Hf Hf O O Hf Hf O O Hf O O Hf Hf O O O O Hf Hf O O Hf O O Hf O O O O O Hf O O Hf O Hf O Hf O O O O Hf O O O Hf O O O O Hf B B O O B O O La O La O B O O B B O O O O", "tags": "01110100000101101000111101010101000000001111011110100011100101011101100111221122212122111222121122112212222111121121112212121211122222121122112111111111111111111111", "positions_angstrom": [[0.079, 10.281, 7.749], [8.21, 3.138, 12.129], [7.379, 5.794, 10.796], [1.072, 3.888, 9.922], [1.404, 2.57, 7.545], [5.914, 3.862, 8.827], [5.028, 10.358, 7.113], [2.867, 2.865, 5.435], [10.083, 4.404, 7.768], [9.795, 4.608, 6.157], [2.537, 8.238, 8.517], [7.067, 2.144, 11.544], [1.362, 2.436, 5.924], [9.249, 8.404, 12.186], [4.918, 0.625, 11.158], [9.0, 10.304, 5.59], [8.576, 6.778, 10.301], [5.268, 10.115, 8.692], [1.043, 3.939, 8.345], [8.203, 4.44, 5.806], [8.577, 9.358, 9.61], [6.166, 6.691, 11.395], [1.632, 1.966, 11.342], [0.341, 8.386, 10.21], [4.459, 1.349, 6.81], [1.06, 10.199, 12.166], [0.972, 0.906, 5.533], [4.538, 8.611, 10.715], [0.024, 10.211, 6.111], [1.007, 4.166, 12.538], [4.045, 9.175, 6.58], [5.523, 2.103, 11.131], [6.815, 3.069, 7.589], [0.403, 8.743, 5.59], [2.076, 5.134, 7.95], [9.358, 0.05, 8.801], [3.682, 5.298, 8.172], [0.218, 3.483, 5.396], [10.279, 6.094, 5.707], [7.656, 1.917, 5.47], [5.295, 7.947, 12.017], [9.313, 6.863, 14.288], [7.784, 4.709, 11.943], [4.664, 3.187, 12.008], [0.621, 7.326, 6.33], [4.508, 4.992, 9.526], [8.496, 2.661, 13.61], [4.301, 10.074, 10.079], [6.002, 9.007, 12.947], [2.228, 7.192, 6.12], [1.029, 10.413, 13.789], [4.264, 2.882, 6.281], [7.805, 0.562, 6.335], [8.265, 0.832, 7.88], [1.315, 0.47, 10.774], [5.399, 2.567, 9.596], [6.997, 4.874, 9.481], [6.435, 10.212, 6.331], [4.238, 3.925, 7.538], [10.148, 7.976, 13.492], [4.31, 6.599, 7.418], [1.912, 6.392, 10.127], [3.308, 7.849, 7.128], [0.593, 3.207, 11.317], [1.249, 7.52, 9.208], [10.402, 0.671, 9.945], [7.058, 3.302, 6.018], [9.27, 8.23, 10.593], [1.182, 7.428, 13.283], [5.545, 3.432, 5.401], [0.199, 7.421, 7.915], [9.529, 2.911, 11.214], [10.269, 4.157, 15.339], [4.57, 4.987, 17.482], [3.952, 3.947, 21.872], [0.07, 3.95, 23.346], [8.428, 0.454, 17.869], [5.331, 9.002, 19.139], [5.367, 5.702, 21.389], [2.838, 5.697, 21.584], [2.512, 0.446, 23.395], [7.519, 7.16, 16.502], [6.616, 2.196, 22.972], [2.923, 4.074, 17.879], [8.089, 5.697, 21.584], [6.616, 9.196, 22.972], [9.575, 7.272, 19.74], [9.392, 0.667, 19.678], [7.833, 0.861, 15.917], [7.761, 7.446, 23.396], [5.321, 3.95, 23.344], [5.365, 2.2, 21.387], [8.809, 2.652, 15.567], [1.367, 9.195, 22.974], [4.147, 4.103, 19.781], [1.232, 3.879, 19.147], [1.366, 5.696, 22.975], [3.953, 7.447, 21.873], [2.688, 10.468, 9.996], [-0.167, 9.413, 14.303], [1.366, 2.196, 22.972], [0.071, 0.45, 23.346], [6.81, 4.243, 19.233], [9.204, 3.947, 21.872], [9.203, 7.449, 21.872], [0.07, 7.452, 23.348], [0.116, 2.201, 21.389], [2.44, 9.829, 14.338], [9.687, 9.215, 17.469], [8.778, 5.814, 15.864], [5.18, 5.911, 19.141], [2.839, 9.196, 21.584], [4.04, 7.169, 12.812], [5.557, 2.533, 19.346], [7.762, 0.446, 23.395], [3.892, 2.148, 18.153], [0.267, 2.057, 19.229], [8.683, 5.333, 18.138], [2.511, 7.444, 23.397], [2.838, 2.199, 21.583], [7.679, 4.141, 15.902], [8.088, 9.198, 21.584], [2.878, 7.899, 14.332], [2.512, 3.946, 23.398], [6.666, 7.218, 19.424], [9.202, 0.448, 21.871], [6.941, 1.606, 18.491], [0.087, 5.644, 19.178], [2.216, 3.277, 16.281], [3.952, 0.448, 21.871], [5.32, 0.451, 23.345], [0.118, 5.702, 21.39], [8.089, 2.198, 21.582], [5.32, 7.45, 23.348], [8.207, 7.7, 18.261], [0.117, 9.2, 21.388], [1.942, 1.006, 18.925], [2.439, 6.639, 15.829], [6.617, 5.696, 22.974], [5.367, 9.2, 21.389], [4.073, 7.466, 19.831], [7.253, 9.453, 18.582], [7.762, 3.946, 23.397], [1.416, 3.327, 14.541], [4.8, 8.611, 16.666], [3.274, 1.121, 18.848], [5.031, 9.885, 17.145], [4.587, 8.44, 15.331], [8.138, 4.417, 19.013], [10.107, 6.931, 17.183], [0.779, 1.461, 14.258], [3.063, 5.279, 11.67], [1.878, 6.053, 18.078], [5.871, 0.004, 14.745], [9.202, 3.859, 19.729], [4.277, 2.914, 13.372], [9.765, 2.051, 17.436], [1.477, 8.299, 17.223], [0.115, 8.254, 17.25], [1.974, 6.98, 17.043], [3.295, 3.792, 13.756], [4.216, 0.404, 19.631], [4.854, 7.644, 17.612], [4.828, 1.895, 14.016]]}, "run_times": ["melt and quench of 2 cells with the learned potential PET-MAD, 64 runs (164 atoms): 2,804 to 8,060 s each on 4 vCPUs (AMD EPYC, Intel Xeon).", "r²SCAN relaxation, 128 runs (164 atoms): 140 to 1,223 s each on 16 vCPUs (AMD EPYC, Intel Xeon).", "HSE06 single point, 4 runs (164 atoms): 433 to 554 s each on 16 vCPUs (AMD EPYC)."]}